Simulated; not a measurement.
{"formula": "LiNbO3", "space_group": "R-3", "property": "point defect", "of": {"defect": "C on O's site"}, "method": {"name": "r²SCAN supercell at one k-point, searched from several starting structures in PBEsol, relaxed in VASP, given its energies by single points in our DFT code, corrected for its size, and set against HSE06's band edges", "program": "VASP 6.6.1 for the supercells' structures, with our DFT code for their energies, our DFT code for the band edges and the permittivity, and pydefect 0.10.1 for the correction", "known_error": "Twenty-four acceptors' levels were 0.26 eV from measured ones on average, and mostly too deep; formation energies were 0.5 eV off for Schottky and Frenkel pairs, nearly all in halides, and a like calculation of neutral oxygen vacancies was 0.8 eV off. All those tests but the oxygen vacancies' had VASP's energies for the supercells, and not our DFT code's. The cells weren't relaxed again in our DFT code, which would usually change the energies only slightly. A capture's relaxation and emission peak are more sensitive to that."}, "notes": ["Charges from +4 to −2 were calculated, in a supercell of 80 atoms whose images lie 10.4 Å apart. There, at one mean-value k-point, away from Γ, VASP relaxed 22 defect structures with PBEsol, and then, with r²SCAN, the best at each charge that the defect held. A relaxation stops, often at its first step in the second functional, once it is predicted to gain under 4 meV more in the first or 8 meV in the second, and that gain is counted. One that runs out of steps may have up to 50 meV left. The size correction (after Kumagai and Oba) uses a static permittivity of 11 to 27 by axis.", "No charge more positive than +4 was calculated, though it may reach one, so a level may be missing, and the formation energy too high. Only the nearest neighbours are listed, so longer bonds may be left out. In such a compound of Nb, HSE06's gap may be too wide as well as too narrow, and the levels' depths err with it. The edges' error also passes into the formation energies of charged states, and of those with a shallow or localised carrier.", "The remaining notes are on the crystal's structure and ground state.", "A real form can lie above another if it is made at high pressure or temperature. DFT can also misrank two forms, as r²SCAN puts rutile above anatase, and hcp Co above bcc.", "In a wide-gap oxide of Ti, V, Nb, Ta, Mo or W, the gap in r²SCAN is typically 0 to 15% below the measured edge of absorption, by our tests."], "values": {"host_band_gap_eV": 5.5, "stable_charges": null, "transition_levels": [{"charges": "+4/+2", "above_valence_band_eV": null, "below_conduction_band_eV": null}, {"charges": "+2/-2", "above_valence_band_eV": null, "below_conduction_band_eV": null}], "formation_energy_with_fermi_level_at_valence_band_top_eV": {"+4": null, "+3": -5.78, "+2": null, "+1": null, "0": 4.98, "-1": 8.52, "-2": 11.89}, "formation_energy_with_fermi_level_in_mid_gap_eV": null, "growth_for_these_energies": {"favours_the_defect": "most", "chemical_potentials_from_elements_at_0_K_eV": {"C": 0.0, "O": -3.42}, "in_equilibrium_with": ["elemental C", "solid Li₃NbO₄ from the Materials Project", "solid LiNb₃O₈ from the Materials Project", "solid LiNbO₂ from the Materials Project"]}, "capture_of_a_carrier": {"charge_before": -2, "captures": "hole", "zero_phonon_line_eV": 3.37, "relaxation_energy_eV": 1.06, "mean_phonon_energy_meV": 70, "huang_rhys_factor": null, "classical_barrier_to_nonradiative_capture_eV": null, "emission_peak_if_radiative_eV": 2.31, "emission_width_at_300_K_eV": 0.69}}, "structure": {"cell": {"a": 5.209, "c": 14.218}, "sites": [["Li", "6c", 0, 0, 0.1432], ["Nb", "6c", 0, 0, 0.3562], ["O", "18f", 0.0289, 0.3173, 0.2556]], "relaxed_in": "r²SCAN", "starting_structure": "a measured one from the Crystallography Open Database"}, "ground_state": {"method": "r²SCAN", "program": "our DFT code", "energy_above_hull_meV_per_atom": 31, "magnetic_order": "none"}, "notes_on_the_results": {"notes": ["Aligned by the mean electrostatic potential, HSE06's valence-band top lies 0.72 eV below r²SCAN's, and its conduction-band bottom 0.42 eV above r²SCAN's, whose gap is 4.36 eV with the supercell's settings. Unless it is said below, a deep level stays put while those edges move, so its depth changes by that edge's shift.", "The formation energies and levels are from single points in our DFT code with r²SCAN, at the same k-point, on the structures that VASP relaxed: the perfect cell's and the defect's at charges of +4, +3, +2, +1, 0, −1 and −2. The elements' energies are our DFT code's too, as the chemical potentials are. The structures, the spins, the orbitals that decide which states count and the relaxation that follows a capture are VASP's. So are r²SCAN's own gap and band edges above, and the energy by which the perfect crystal traps a carrier, which therefore compares only roughly with the energies here.", "A charge between +4 and +2 may be stable too.", "At a charge of −2, it has 2 Nb at 1.89 to 1.96 Å and 2 Li at 2.19 to 2.23 Å, where O had 2 Nb at 1.88 to 2.13 Å and 2 Li at 2.14 to 2.25 Å. At a charge of +2, it has 2 O at 1.40 to 1.44 Å, where O had 2 Nb at 1.88 to 2.13 Å and 2 Li at 2.14 to 2.25 Å (of which 2 Li are now 2.56 to 2.66 Å away and 2 Nb are now 2.19 to 3.73 Å away), and lies 1.6 Å off the site, and one O atom has moved 0.7 Å towards the defect's site. At a charge of +4, it has 2 O at 1.31 Å, where O had 2 Nb at 1.88 to 2.13 Å and 2 Li at 2.14 to 2.25 Å (of which 2 Li are now 2.54 to 2.68 Å away and 2 Nb are now 2.43 to 3.70 Å away), and lies 1.5 Å off the site.", "At a charge of 0 it or the atoms near it can rearrange, but the best such structure that was found misses being stable by 0.23 eV where it comes nearest: it has 1 O at 1.38 Å, 2 Nb at 1.99 to 2.16 Å and 1 Li at 2.16 Å, where O had 2 Nb at 1.88 to 2.13 Å and 2 Li at 2.14 to 2.25 Å (of which 1 Li is now 3.55 Å away), and lies 1.2 Å off the site.", "These energies put the crystal 4 meV per atom above its competing phases of other formulas, which is within the functional's error, so it is taken as level with them, which narrows the chemical potentials' range or fixes them.", "At a charge of −2 the defect can capture a hole from the valence-band top, which frees 3.37 eV. The atoms then move, by 2.1 amu^½ Å in mass-weighted distance, and give 1.06 eV to phonons, so the emission peaks at 2.31 eV. Of that relaxation, 0.39 eV is the correction for the cell's size, mostly for the ions' polarisation beyond it. The motion and its forces are only those within the cell. By the forces that set off that motion, the phonons' mean energy is 70 meV. That makes the band 0.64 eV wide at half its height in the cold, and 0.69 eV at 300 K. The classical barrier to capture and the Huang–Rhys factor are too sensitive to the small forces that were left on the initial structure to be given. Any error in HSE06's gap passes into these energies. This capture is at the level (−1/−2), 3.37 eV above the valence-band top and 2.12 eV below the conduction-band bottom. That isn't among the levels above, since the state at a charge of −1 misses being stable by 0.19 eV where it comes nearest. In that state, with one unpaired electron and 51% of the atoms' spin on one C, it has 2 Nb at 1.99 to 2.07 Å and 2 Li at 2.24 Å, where O had 2 Nb at 1.88 to 2.13 Å and 2 Li at 2.14 to 2.25 Å. Stiff modes rule the phonons' mean energy, so a Huang–Rhys factor made from it would be a lower bound. The hole is taken from its band's edge, though by this method it first traps itself in this crystal, by 0.77 eV, which would lower the zero-phonon line by as much. In our tests in GaN, this method's emission peaks were 0.15 to 0.9 eV too low.", "Where this defect's charge is +4, +3 or +2, an atom has left its site, or a carrier lies some way off, so the defect has no clear centre. The size correction's point charge is then put at whichever of several places, among the defect's parts, makes the correction largest. One point charge describes so extended a defect only roughly, so those energies and their levels are less sure.", "O₂ is taken as no richer than at 1000 K and 1 bar, and all else is at 0 K. With the Fermi level near enough to the valence-band top its energy is below zero, so it would form until it had pushed the Fermi level back.", "At one or more charges, the potentials at the distant atoms, on which the correction for the supercell's size is aligned, disagree among themselves. So that correction is unusually uncertain there, and the values that it's likeliest to spoil aren't given.", "With two or more holes, this defect may have a lower structure than the search found, since the atoms around it can then bond or move in more ways than were tried. So the values that this is likeliest to change aren't given, and the others are for the structures that were found.", "The remaining notes are on the crystal's structure and ground state.", "The crystal lies 31 meV per atom above another structure of this formula, a measured one (COD 2101175) in space group R3c."]}, "run_times": {"this_property": ["Our DFT code, r²SCAN single point, 9 runs: from 4 s (10 atoms, 98 k-points) to 40 s (80 atoms, 1 k-point, spin-polarised, charged cell) on 4 vCPUs, summing to 3.6 min.", "Our DFT code, HSE06 single point with band energies (10 atoms, 4×4×4 k-mesh, bands at 3 k-points): 20 s on 16 vCPUs (AMD EPYC).", "Our DFT code, r²SCAN single point with band energies (10 atoms, 196 k-points, bands at 4 k-points): 6 s on 4 vCPUs (AMD EPYC).", "Our DFT code, r²SCAN DFPT Γ-point phonons, permittivity and Born charges with their ground state (10 atoms, 98 k-points, further k-points of its own for the field's response): 13 s on 16 vCPUs (AMD EPYC).", "pydefect, finite-size charge corrections, 30 runs: 2 to 4 s each on 4 vCPUs, summing to 75 s.", "Its runs, timed or not, include those on the perfect crystal, and any on an element, but not those behind its hull of competing phases."]}}